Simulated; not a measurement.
{"formula": "CoAgAl2", "space_group": "P4/mmm", "property": "altermagnetism and spin splitting", "method": {"name": "r²SCAN", "program": "dft", "known_error": "Its classing of a given order agreed with a second analysis for all 137 antiferromagnets in our tests, so it is as sure as the calculated order and structure."}, "notes": ["The remaining notes are on the crystal's structure and ground state.", "r²SCAN puts the magnetic metals Cr, Fe and Co too low in energy beside many of their compounds, so one that has been made can seem unstable, most of all where that element is among its competing phases.", "r²SCAN can give a metal moments that are too large, or that the real one lacks, and can choose the wrong order."], "caution": "The crystal's structure or ground state is in some doubt; see the notes after the results.", "values": {"is_altermagnet": false, "largest_spin_moment_within_a_sphere_μB": 0.82}, "structure": {"cell": {"a": 2.887, "c": 6.616}, "sites": [["Co", "1a", 0, 0, 0], ["Ag", "1b", 0, 0, 0.5], ["Al", "2h", 0.5, 0.5, 0.2068]], "relaxed_in": "r²SCAN", "starting_structure": "a calculated one from the Alexandria database"}, "ground_state": {"method": "r²SCAN", "program": "dft", "energy_above_hull_meV_per_atom": 43, "magnetic_order": "antiferromagnetic", "kind_of_order_is_decided_in_this_method": false}, "notes_on_the_results": {"notes": ["In the calculated order, spins are parallel out to 6.45 Å, and opposed in all of the Co–Co pairs at 6.62 Å and in all at 7.22 Å. The real crystal's pattern can be another.", "It isn't an altermagnet, since a translation takes one spin's atoms to the other's, which makes the two spins' bands the same at every k-point. None of the orders that were searched is one.", "The remaining notes are on the crystal's structure and ground state.", "The magnetic order is undecided, since the lowest states are too close to rank with confidence."]}}